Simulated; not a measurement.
{"property": "core-level binding energies and their shifts (XPS)", "surface": "bare NiAl(110)", "species": "SiMe2Cl2 (dichlorodimethylsilane), after a reaction on the surface. It is split into C2H6ClSi (bonded to the surface's Al and Ni) and Cl (bonded to the surface's Al and Ni). Within the adsorbate 1 Si–Cl bond opened.", "structure_from": "r²SCAN+rVV10 in our DFT code relaxed it, after a search with a learned potential. That search was for the whole adsorbate and met this product on the way, so other products may lie lower, and the barrier to it wasn't calculated. In that functional it lies at -1.19 eV from the clean slab and the free adsorbate.", "series": ["Core levels of the products of the adsorption of the methylchlorosilanes on bare NiAl(110), changing the number of Cl", "Core levels of the products of the adsorption of SiMe2Cl2 on bare silicides and aluminides, changing the compound"], "slab": "The slab was cut from the bulk crystal, with 4 atomic layers. The lowest 2 are held at the bulk's places. Here its cell has 32 Ni, 32 Al, Si, 2 C, 6 H and 2 Cl in all, on 0.92 nm², which makes 1.08 of the added species per nm².", "definition": "A binding energy is the energy that takes one electron out of that atom's core shell, with the other electrons relaxed and the nuclei held, as in the main line of an X-ray photoelectron spectrum (XPS). It counts from the Fermi level. For a shift from a gas, the clean face's work function is added. A shift is this line less the other, so that a positive one is a higher binding energy. Its initial-state part is the change in the depth of the shell's Kohn–Sham level without a hole, and its final-state part is the rest, which is negative where the hole is better screened. Satellites, multiplets and vibrations are left out.", "method": "Plane-wave PAW DFT in VASP 6.6.1, in r²SCAN, RPBE and PBEsol, all on that one structure, with a cutoff of 450 eV, real-space projectors, Gaussian smearing of 0.15 eV, a Γ-centred 3×3 mesh, and the Coulomb kernel cut off across the vacuum. The PAW files are Ni, Al_GW, Si_GW, C, H and Cl_GW. Each energy is the difference of two self-consistent total energies, with and without the hole (ΔSCF). The hole is spherical and has no spin, and the rest of the core is frozen. The runs have no spin. The electron goes to the Fermi level. Our own classical correction, for a charge and its mirror image with the calculated dipole, takes out the repulsion of the hole's periodic images. Charges are Bader's, from critic2, and count the hole's own. They're only a rough guide to a shift, since a hole makes its atom's basin swell, and the border between two atoms of one element moves easily. So a species' gain of Bader electrons overstates what the hole draws from the slab, most of all where its atom is bonded to the surface. A bond here is a distance within about 0.4 Å of the sum of two covalent radii. For H that is 0.3 Å, so a line's fragment may be named without an H that bridges to the surface.", "scale": "The calculation gives only differences, so each functional is made to match one measured line of each element, which no shift depends on: Si 2p3/2 at 107.1 eV in SiH4 gas (our estimate from the 107.3 eV that Ozaki et al., 2016 give for Si 2p, which we take for the doublet's centre); Cl 2p3/2 at 207.39 eV in HCl gas (as given by Beach, 1985); C 1s at 290.84 eV in CH4 gas (as given by Wang and Chong, 2025); Ni 2p3/2 at 852.8 eV from the Fermi level in NiAl (as given by Hsu et al., 1988); Al 2p3/2 at 72.7 eV from the Fermi level in aluminium (as given by Preobrajenski et al., 2021).", "known_errors": "Our lab check was on faces of metals, clean and with atoms or small molecules. r²SCAN missed 19 measured shifts of the substrate's own top atoms by 0.07 eV on average, or 20% of their mean size (RPBE by 0.06 eV and PBEsol by 0.06 eV), and by 0.1 at most, and had the right sign in 15 of the 15 of 0.2 eV or more. It missed 34 binding energies by 0.20 eV on average, or 0.05% (RPBE by 0.26 eV and PBEsol by 0.27 eV), and by 0.7 at most. In a change of those from one species or surface to another it missed by 0.29 eV, or 23% of the changes' mean size. That met our own marks. It had no case like this one, with such a species on this sort of substrate, so these values' errors may be larger. The scale of Al is set in a metallic crystal, and carries over to other materials less well. On such scales r²SCAN's binding energies of gases were off from measurements by -0.1 to +0.1 eV for Sn, -1.2 to -0.3 eV for Ti, -1.1 to -0.3 eV for Cr, +0.3 to +0.4 eV for Fe and +0.2 to +0.9 eV for Co (at most 0.3%), and no other element was tested. A distance between such a line and another element's has that error too, and shifts between like compounds should be surer. On the molecules by which we chose the PAW files, r²SCAN's shifts differed on average from those of all-electron PySCF, whose whole core relaxes, by 0.18 eV for Si (7%; 6 molecules; 0.11 eV in the final-state part alone), 0.09 eV for Cl (3%; 7 molecules; 0.03 eV in the final-state part alone), 0.05 eV for C (1%; 10 molecules; 0.03 eV in the final-state part alone), 0.08 eV for Ni (8%; 3 molecules; 0.23 eV in the final-state part alone) and 0.15 eV for Al (6%; 6 molecules; 0.09 eV in the final-state part alone). In tests on Al, Cu or Ru, a line moved by 0.02 eV on average and 0.07 at most with the holes twice as far apart, at the same coverage (6 holes, in PBEsol); by 0.01 eV on average and 0.02 at most with a finer k-mesh (6 holes, in PBEsol); by 0.04 eV on average and 0.14 at most with a cutoff of 600 eV and exact projectors (6 holes, in r²SCAN). At the top of a tall species the holes' distance moved one by 0.11 eV. No thicker slab of a metal was tested. No shift of a surface species from a free molecule was checked against measurements, and such a one also has the error of the face's vacuum level. The lines are for this coverage, and include the field of the species in the other cells. In three PBEsol tests outside metals, a quarter of the coverage moved a line by 0.14 to 0.37 eV, or 14 to 27% of the species' change to the vacuum level. A line also depends on its structure: bonds 0.02 Å shorter moved one molecule's Hf 4f by 0.22 eV.", "substrate": {"about": "Its own lines are of a hole in a supercell of 128 atoms of the bulk crystal, at the slab's calculated lattice. The scales' crystals have lattices of their own, so even a pure metal's line can differ a little from the one that sets its scale.", "binding_energy_eV": {"Ni 2p3/2": {"r²SCAN": 852.87, "RPBE": 852.87, "PBEsol": 852.87}, "Al 2p3/2": {"r²SCAN": 72.42, "RPBE": 72.48, "PBEsol": 72.46}}, "clean_face's_work_function_eV": {"r²SCAN": 4.83, "RPBE": 4.62, "PBEsol": 4.81}, "work_function_with_the_species_in_r²SCAN_eV": 4.47}, "lines": [{"line": "Si 2p3/2", "atom": "Si1", "which_is": "Si in C2H6ClSi, bonded to 2 C and Cl, and to Ni of the surface", "atoms_like_it_with_itself": 1, "bond_lengths_ang": {"C": [1.88, 1.88], "Cl": [2.24], "surface Ni": [2.24]}, "height_over_the_clean_face's_outermost_heavy_atom_ang": 2.2, "binding_energy_eV": {"r²SCAN": 100.29, "RPBE": 100.31, "PBEsol": 100.35}, "shifts": [{"from": "free SiMe2Cl2's Si bonded to 2 C and 2 Cl", "eV": {"r²SCAN": -2.94, "RPBE": -2.98, "PBEsol": -2.82}, "initial-state_part_in_r²SCAN_eV": -0.22, "final-state_part_in_r²SCAN_eV": -2.72}], "in_r²SCAN": {"bader_charge_without_and_with_the_hole_e": [2.06, 1.1], "species'_gain_of_bader_electrons_with_the_hole": 1.03, "correction_for_the_hole's_images_already_included_eV": -0.03}}, {"line": "Cl 2p3/2", "atom": "Cl2", "which_is": "Cl, bonded to Al and Ni of the surface", "atoms_like_it_with_itself": 1, "bond_lengths_ang": {"surface Al": [2.31], "surface Ni": [2.38]}, "height_over_the_clean_face's_outermost_heavy_atom_ang": 1.9, "binding_energy_eV": {"r²SCAN": 198.55, "RPBE": 198.57, "PBEsol": 198.62}, "shifts": [{"from": "free SiMe2Cl2's Cl bonded to Si", "eV": {"r²SCAN": -2.45, "RPBE": -2.55, "PBEsol": -2.38}, "initial-state_part_in_r²SCAN_eV": 0.7, "final-state_part_in_r²SCAN_eV": -3.15}], "in_r²SCAN": {"bader_charge_without_and_with_the_hole_e": [-0.74, -0.12], "species'_gain_of_bader_electrons_with_the_hole": 0.45, "correction_for_the_hole's_images_already_included_eV": -0.01}}, {"line": "C 1s", "atom": "C3", "which_is": "C in C2H6ClSi, bonded to 3 H and Si", "atoms_like_it_with_itself": 2, "bond_lengths_ang": {"H": [1.09, 1.09, 1.09], "Si": [1.88]}, "height_over_the_clean_face's_outermost_heavy_atom_ang": 3.2, "binding_energy_eV": {"r²SCAN": 283.76, "RPBE": 283.82, "PBEsol": 283.82}, "shifts": [{"from": "free SiMe2Cl2's C bonded to 3 H and Si", "eV": {"r²SCAN": -1.94, "RPBE": -2.04, "PBEsol": -1.94}, "initial-state_part_in_r²SCAN_eV": 0.15, "final-state_part_in_r²SCAN_eV": -2.09}], "in_r²SCAN": {"bader_charge_without_and_with_the_hole_e": [-0.78, -1.41], "species'_gain_of_bader_electrons_with_the_hole": 0.6, "correction_for_the_hole's_images_already_included_eV": -0.11}}, {"line": "Cl 2p3/2", "atom": "Cl4", "which_is": "Cl in C2H6ClSi, bonded to Si, and to Al of the surface", "atoms_like_it_with_itself": 1, "bond_lengths_ang": {"Si": [2.24], "surface Al": [2.46]}, "height_over_the_clean_face's_outermost_heavy_atom_ang": 2.6, "binding_energy_eV": {"r²SCAN": 199.14, "RPBE": 199.15, "PBEsol": 199.16}, "shifts": [{"from": "free SiMe2Cl2's Cl bonded to Si", "eV": {"r²SCAN": -1.85, "RPBE": -1.97, "PBEsol": -1.84}, "initial-state_part_in_r²SCAN_eV": 0.84, "final-state_part_in_r²SCAN_eV": -2.69}], "in_r²SCAN": {"bader_charge_without_and_with_the_hole_e": [-0.81, -0.12], "species'_gain_of_bader_electrons_with_the_hole": 0.57, "correction_for_the_hole's_images_already_included_eV": -0.04}}, {"line": "Ni 2p3/2", "atom": "Ni5", "which_is": "surface Ni bonded to 6 Al and 4 Ni, and to Si of the species", "atoms_like_it_with_itself": 1, "bond_lengths_ang": {"Al": [2.43, 2.47, 2.48, 2.49, 2.49, 2.5], "Ni": [2.84, 2.84, 2.88, 2.94], "species Si": [2.24]}, "height_over_the_clean_face's_outermost_heavy_atom_ang": -0.1, "binding_energy_eV": {"r²SCAN": 853.42, "RPBE": 853.36, "PBEsol": 853.33}, "shifts": [{"from": "the substrate's own line", "eV": {"r²SCAN": 0.55, "RPBE": 0.49, "PBEsol": 0.46}, "initial-state_part_in_r²SCAN_eV": 0.5, "final-state_part_in_r²SCAN_eV": 0.05}], "in_r²SCAN": {"bader_charge_without_and_with_the_hole_e": [-1.91, -1.12], "correction_for_the_hole's_images_already_included_eV": 0.0}}, {"line": "Al 2p3/2", "atom": "Al6", "which_is": "surface Al bonded to 6 Ni and 4 Al, and to Cl of the species", "atoms_like_it_with_itself": 2, "bond_lengths_ang": {"Ni": [2.43, 2.49, 2.52, 2.53, 2.54, 2.58], "Al": [2.88, 2.89, 2.94, 2.96], "species Cl": [2.31]}, "height_over_the_clean_face's_outermost_heavy_atom_ang": 0.0, "binding_energy_eV": {"r²SCAN": 72.91, "RPBE": 72.94, "PBEsol": 72.92}, "shifts": [{"from": "the substrate's own line", "eV": {"r²SCAN": 0.49, "RPBE": 0.46, "PBEsol": 0.47}, "initial-state_part_in_r²SCAN_eV": 0.58, "final-state_part_in_r²SCAN_eV": -0.09}], "in_r²SCAN": {"bader_charge_without_and_with_the_hole_e": [1.78, 0.35], "correction_for_the_hole's_images_already_included_eV": 0.0}}, {"line": "Ni 2p3/2", "atom": "Ni7", "which_is": "surface Ni bonded to 6 Al and 4 Ni, and to Cl of the species", "atoms_like_it_with_itself": 1, "bond_lengths_ang": {"Al": [2.41, 2.41, 2.48, 2.5, 2.54, 2.54], "Ni": [2.77, 2.8, 2.93, 2.93], "species Cl": [2.38]}, "height_over_the_clean_face's_outermost_heavy_atom_ang": -0.1, "binding_energy_eV": {"r²SCAN": 852.5, "RPBE": 852.5, "PBEsol": 852.5}, "shifts": [{"from": "the substrate's own line", "eV": {"r²SCAN": -0.37, "RPBE": -0.38, "PBEsol": -0.37}, "initial-state_part_in_r²SCAN_eV": -0.29, "final-state_part_in_r²SCAN_eV": -0.08}], "in_r²SCAN": {"bader_charge_without_and_with_the_hole_e": [-1.34, -0.59], "correction_for_the_hole's_images_already_included_eV": 0.0}}], "agreement_of_the_functionals": {"shifts_whose_sign_they_agree_on": 7, "shifts_whose_sign_they_disagree_on": 0, "their_mean_span": "0.10 eV, or 6% of the shifts' mean size"}, "clean_face's_top_atoms'_binding_energies_in_r²SCAN_eV": ["Al bonded to 6 Ni and 4 Al, 0.0 Å deep: 72.25", "Ni bonded to 6 Al and 4 Ni, 0.2 Å deep: 852.50", "Al bonded to 8 Ni and 6 Al, 2.1 Å deep: 72.27", "Ni bonded to 8 Al and 6 Ni, 2.1 Å deep: 852.83"], "structure": {"about": "In Å, with z along the outward normal. The atoms with lines are numbered, and the rest of the species and the slab's nearest atoms follow.", "cell_ang": [[11.43, 0.0, 0.0], [-5.715, 8.082, 0.0], [0.0, 0.0, 21.0]], "atoms": ["Si1 0.00 0.00 0.00", "Cl2 -3.46 4.82 -0.25", "C3 1.52 0.46 1.00", "Cl4 -1.28 1.80 0.42", "Ni5 0.13 -0.17 -2.23", "Al6 -4.15 5.95 -2.15", "Ni7 -2.72 3.86 -2.31", "C -0.94 -1.26 1.02", "H -0.45 -2.24 0.95", "H -0.95 -0.95 2.07", "H -1.97 -1.37 0.68", "H 1.95 1.42 0.68", "H 2.28 -0.30 0.88", "H 1.26 0.54 2.06", "Al -1.28 3.88 -4.24", "Al -4.13 3.88 -4.26", "Al -1.27 1.87 -2.05", "Al -1.27 -0.17 -4.26", "Al 1.57 -0.16 -4.26", "Ni -2.65 7.91 -2.41", "Al -1.31 -2.19 -2.21", "Al 1.61 1.85 -2.22", "Al -4.18 1.82 -2.22", "Ni -5.56 5.91 -4.23", "Ni -2.72 5.90 -4.23", "Al -1.21 5.90 -2.24", "Ni -5.64 3.86 -2.41", "Ni -2.69 1.86 -4.22", "Ni 0.13 1.84 -4.24", "Ni -2.75 -0.17 -2.39", "Ni 0.21 3.87 -2.39"]}, "run_times": ["the ground state of a slab in VASP, in PBEsol and then RPBE and then r²SCAN (75 atoms): 1,022 s on 16 vCPUs (AMD EPYC).", "a core hole of a slab in VASP, in PBEsol and then RPBE and then r²SCAN, 7 runs (75 atoms): 674 to 1,413 s each on 16 vCPUs (AMD EPYC, Intel Xeon)."]}